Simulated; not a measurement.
{"step": "Al(CH3CH(CH2)CH3)(Me-amd)* → Al(CH3CH(CH2)CH3)* + Me-amd*", "abbreviations": {"CH3CH(CH2)CH3": "isobutyl, C4H9", "Me-amd": "N,N'-dimethylacetamidinate, C4H9N2"}, "face": "Al₃Sc(111)", "about": "Part of a network of reactions for the thermal atomic layer deposition of Al3Sc on itself. The slab was cut from the crystal at rev-vdW-DF2's lattice (a = 4.094 Å), and is 7.3 Å thick, with its lowest 50% of atoms held and Al and Sc outermost. In rev-vdW-DF2 it had the lowest surface energy of 9 endings of 5 low-index faces that aren't polar, each in its smallest cell, at chemical potentials midway between those of the film's equilibria with its two neighbouring solids. In rev-vdW-DF2's tests of this slab with Cl, CO and an adatom, a finer k-mesh than the energies' moved an energy of adsorption by up to 0.03 eV (2.3%), a wider cell (where the site was the same) by 0.04 eV (2.8%), and more held layers by 0.11 eV (7.6%), where the percentages are of those energies' mean size.", "method": "Plane-wave PAW DFT in our DFT code. rev-vdW-DF2 made the structures and vibrations, from starts that learned potentials proposed, and r²SCAN+rVV10, optB88-vdW and RPBE are single points on those structures. optB88-vdW is close kin to rev-vdW-DF2, so their agreement shows little, and RPBE has no dispersion, so it binds large fragments too weakly. A star marks what is adsorbed. Each fragment is alone in its cell on a clean face, where a film that grows is crowded and rough. Energies are electronic, with no zero-point energy unless they say so. The slab is Al84Sc28, with its lowest 56 atoms held, in a cell of 2.03 nm² by 25 Å, with a dipole correction. Its k-mesh is 2×2 shifted for structures and 2×2 shifted for energies, which are extrapolated from a Gaussian smearing of 0.2 eV. Each energy had a search for lower electronic states. rev-vdW-DF2's also tested for a magnet, and the other methods have spin only where it found one. Wavenumbers are with the slab held still, so by the reduced mass the stretch of a bond to one of its atoms is too low, by up to about half where that atom is much the lighter. Reactants and products are each at their lowest found, and apart, from runs that aren't among those timed here. Atoms count as bonded within 1.22 times the sum of their covalent radii plus 0.1 Å, and hollows of different stacking aren't told apart.", "search": "The learned potential PET-MAD began 32 scans, and refined the lowest, which it also tried at 24 other places. Another learned potential climbed from 32 copies of the lowest tops. DFT tried 1 of the lowest paths, and a lower one may exist. Moves between sites and conformers are taken to be faster than the step. One calculator jumped between all these structures, which is the likely cause of any warning on its trajectory's energy.", "known_errors": ["Against 15 barriers of small molecules on Ru, Rh, Ir and NiAl, derived from measurements (three are those of functionals that match molecular beams, one of them RPBE), the mean absolute error was 0.41 eV (46% of the mean size) in rev-vdW-DF2, 0.50 (55%) in r²SCAN+rVV10, 0.35 (39%) in optB88-vdW and 0.16 (18%) in RPBE. On average rev-vdW-DF2 put the 7 from the gas 0.56 eV (77%) too low, the 5 splittings on the surface 0.29 eV (31%) too low and the 3 recombinations 0.28 eV (22%) too high. In rev-vdW-DF2, 29 differences between them of over 0.2 eV (0.87 on average) were 58% off, and 86% had the right sign. So rev-vdW-DF2 missed our pass mark (0.2 eV and 25%, with differences under 50% off and 85% right in sign). RPBE met it. Trends between faces are barely tested. No measured case had a halogen, a precursor or a large ligand, or was on Mo or a silicide.", "In all 26 whole reactions that were checked against tabulated enthalpies (of metal halides, carbonyls and RuO₄), all four methods put the way from the gaseous precursor to the film too far uphill, by a mean 1.6 to 1.9 eV a molecule (47% to 57% of the mean size). Their spread doesn't show this error, and how it's shared among the steps is unknown.", "A random 162 steps were searched again on PET-MAD alone, about three times as hard and from another seed. In rev-vdW-DF2 its top was over 0.1 eV lower (about 14% of a typical barrier) in 24, and that much higher in 11. Only 10 of the lower ones were converged saddles that lead to the products, and those were at most 0.5 eV lower.", "As a test of the program alone, VASP made r²SCAN+rVV10 single points on the same structures for 1099 steps of smaller fragments without spin. Its barriers differed from our DFT code's by a mean 0.004 eV (0.6% of their mean size), and by at most 0.03."], "outcome": "The top is a saddle that was converged on DFT's forces, with a negative curvature along its mode. DFT relaxations from its two sides gave the structures before and after it. Those could stop at 0.05 eV/Å, so either may be a shelf and no true minimum. It's the highest point of a path of several stages, not all of which DFT followed. The reactants are still whole on both sides of this saddle, so it only changes how they're bound. A further search went on from there towards the products, and its top lies 0.04 eV lower in rev-vdW-DF2.", "top_above_the_reactants_eV": {"rev-vdW-DF2": 0.39, "r²SCAN+rVV10": 0.43, "optB88-vdW": 0.4, "RPBE": 0.61, "range": "0.22 eV, 48% of their mean size (0.04 eV without RPBE)"}, "reaction_energy_eV": {"rev-vdW-DF2": 0.06, "r²SCAN+rVV10": -0.02, "optB88-vdW": 0.07, "RPBE": 0.44, "range": "0.46 eV, 312% of their mean size (0.09 eV without RPBE)", "signs": "too near zero to tell"}, "rates": {"about": "By transition-state theory, at kT/h over the highest in free energy of the top and the two sides, with no tunnelling, diffusion or count of equivalent paths. Where two fragments meet, a constant is per site, and is to be multiplied by both coverages. The adsorbate's atoms vibrate harmonically on a rigid slab, with imaginary modes and those under 50 cm⁻¹ raised to that, which understates the entropy of what is loosely bound.", "°C": [200, 300, 400], "forward": {"rev-vdW-DF2_zero_point_change_to_the_top_eV": 0.01, "rev-vdW-DF2_prefactor_over_the_top_at_300_°C_per_s": "4.8e+11", "log10_rate_constant_per_s": {"rev-vdW-DF2": [7.4, 8.1, 8.6], "r²SCAN+rVV10": [7.0, 7.8, 8.4], "optB88-vdW": [7.4, 8.1, 8.6], "RPBE": [5.1, 6.2, 7.0], "range": [2.3, 1.9, 1.6], "range_without_RPBE": [0.4, 0.3, 0.2]}}, "backward": {"rev-vdW-DF2_zero_point_change_to_the_top_eV": 0.05, "rev-vdW-DF2_prefactor_over_the_top_at_300_°C_per_s": "6.9e+12", "log10_rate_constant_per_s": {"rev-vdW-DF2": [8.7, 9.4, 9.9], "r²SCAN+rVV10": [7.4, 8.4, 9.0], "optB88-vdW": [8.8, 9.5, 10.0], "RPBE": [10.5, 10.9, 11.2], "range": [3.1, 2.5, 2.2], "range_without_RPBE": [1.4, 1.1, 1.0]}}}, "in_rev-vdW-DF2": {"apart": {"Al(CH3CH(CH2)CH3)(Me-amd)*": "Al to 2 Al and 1 Sc; N to 1 Sc", "Al(CH3CH(CH2)CH3)*": "Al to 3 Al", "Me-amd*": "N to 1 Al and 1 Sc (×2); C to 1 Al and 1 Sc"}, "along_the_path": {"before": {"eV_against_the_top_on_the_structures_mesh": -0.26, "parting_Al1–N19_Å": 1.99, "bonded": "Al to 1 Al and 1 Sc; N to 1 Sc"}, "top": {"eV_against_the_top_on_the_structures_mesh": 0.0, "parting_Al1–N19_Å": 1.98, "bonded": "Al to 1 Al and 1 Sc; N to 1 Sc; N to 1 Al"}, "after": {"eV_against_the_top_on_the_structures_mesh": -0.19, "parting_Al1–N19_Å": 2.04, "bonded": "Al to 2 Al and 1 Sc; N to 1 Sc; N to 1 Al"}}, "at_the_top": {"bonds_to_the_slab_Å": {"Al1–Al(s)": [2.55], "Al1–Sc(s)": [2.92], "N19–Sc(s)": [2.5], "N25–Al(s)": [2.13]}, "own_bonds_Å": {"Al1–C2": 1.99, "C2–C5": 1.54, "C5–C7": 1.53, "C5–C11": 1.53, "Al1–N19": 1.98, "C15–N19": 1.47, "N19–C20": 1.36, "C20–C21": 1.5, "Al1–N25": 2.47, "C20–N25": 1.34, "N25–C26": 1.47}, "bader_charge_e": -0.63, "bader_charges_e": {"Al1": 1.1, "C2": -0.66, "C5": 0.09, "C7": 0.02, "C11": 0.02, "C15": 0.31, "N19": -1.39, "C20": 0.94, "C21": 0.01, "N25": -1.36, "C26": 0.31}, "work_function_eV": {"clean": 4.43, "with_it": 3.6}, "d_band_centre_of_the_bonded_atoms_when_clean_eV": 1.96, "largest_move_of_a_slab_atom_Å": 0.24, "wavenumbers_cm-1": "110i 37 48 61 64 77 92 105 116 134 147 157 190 204 228 244 246 262 289 290 306 338 369 373 399 483 516 534 570 586 647 790 791 900 927 938 948 995 1001 1009 1017 1081 1092 1107 1125 1142 1157 1162 1185 1290 1310 1326 1336 1351 1358 1367 1385 1400 1400 1405 1420 1426 1431 1435 1439 1444 1449 1450 1471 2838 2870 2888 2903 2903 2908 2927 2939 2964 2966 2967 2976 2987 2998 3009 3010 3013 3058", "structure_Å": "Al1 0.00 0.00 2.10; C2 0.24 -0.84 3.89; H3 -0.07 -0.08 4.63; H4 1.34 -0.95 4.01; C5 -0.44 -2.18 4.23; H6 -0.15 -2.45 5.26; C7 0.03 -3.32 3.33; H8 -0.42 -4.28 3.62; H9 1.12 -3.43 3.32; H10 -0.28 -3.10 2.28; C11 -1.96 -2.07 4.19; H12 -2.44 -3.01 4.49; H13 -2.33 -1.27 4.86; H14 -2.31 -1.84 3.16; C15 1.01 2.72 3.08; H16 0.95 3.80 2.85; H17 0.94 2.58 4.17; H18 1.99 2.37 2.74; N19 -0.03 1.96 2.38; C20 -1.31 2.08 2.80; C21 -1.70 3.11 3.82; H22 -1.15 4.04 3.64; H23 -1.45 2.76 4.84; H24 -2.78 3.31 3.78; N25 -2.17 1.16 2.33; C26 -3.43 0.97 3.06; H27 -4.14 1.80 2.87; H28 -3.27 0.87 4.14; H29 -3.90 0.04 2.69; Sc(s) 0.35 1.90 -0.10; Al(s) -0.25 -0.98 -0.24; Al(s) -2.42 0.90 0.23"}}, "notes": ["Whatever has over nine atoms other than H is in a wider cell than the rest. Each energy is taken against its own cell's clean slab."], "run_times": ["a search for a fragment's poses with the learned potential PET-MAD (141 atoms): 1,254 s on 16 vCPUs (AMD EPYC).", "a search for a step's saddles with the learned potential PET-MAD, 2 runs (141 atoms): 2,278 to 2,422 s each on 16 vCPUs (AMD EPYC, Intel Xeon).", "rev-vdW-DF2 search for a saddle and its ends in our DFT code, with the learned potential PET-MAD choosing the steps, 3 runs (141 atoms): 932 to 2,042 s each on 16 vCPUs (AMD EPYC, Intel Xeon).", "rev-vdW-DF2 relaxation of a slab in our DFT code (112 atoms): 53 s on 16 vCPUs (AMD EPYC).", "rev-vdW-DF2 single point on a slab in our DFT code, with a search for lower electronic states, 3 runs (112 to 141 atoms): 30 to 422 s each on 16 vCPUs (AMD EPYC).", "r²SCAN+rVV10 single point on a slab in our DFT code, with a search for lower electronic states, 2 runs (112 to 141 atoms): 126 to 303 s each on 16 vCPUs (AMD EPYC, Intel Xeon).", "optB88-vdW single point on a slab in our DFT code, with a search for lower electronic states, 2 runs (112 to 141 atoms): 43 s each on 16 vCPUs (AMD EPYC).", "RPBE single point on a slab in our DFT code, with a search for lower electronic states, 2 runs (112 to 141 atoms): 31 to 96 s each on 16 vCPUs (AMD EPYC, Intel Xeon).", "searches for saddles and their ends with a learned potential, and not DFT (141 atoms): 22 s on one shared H100.", "rev-vdW-DF2 force constants of an adsorbate by finite differences in our DFT code, 5 runs (141 atoms): 749 to 1,648 s each on 16 vCPUs (AMD EPYC, Intel Xeon)."]}